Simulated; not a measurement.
{"formula": "Sc5Zr4", "space_group": "I4/mmm", "property": "relaxed structure and formation energy", "method": {"name": "r²SCAN", "program": "dft", "known_error": "On alloys and other crystals with few anions or none in our tests, it missed measured formation enthalpies by 0.05 eV per atom and volumes by 1.5% on average. Its competing phases and elements may have used any of our builds. Put on one zero, their energies agreed within 0.13 meV per atom in nine of ten, but about one magnetic run in fifty ended in another state."}, "notes": ["A learned potential took the relaxation's first steps, and DFT finished it. No distortion of lower symmetry was looked for, except any that an order of spins or orbitals brings, so the crystal may be unstable against one.", "The hull is built from a list of measured and predicted phases of these elements, in the same method. Most of those were relaxed by a learned potential and then loosely by DFT, which in a few left the potential's cell as it was.", "In our tests the cohesive energies of 22 transition metals missed by 0.4 eV per atom on average, and a compound carries its elements' errors in proportion.", "The states at the Fermi level are averaged over about 0.1 eV.", "A label such as Sc1 counts that element's sites, in the structure's order.", "The formation energy is relative to hcp Sc (ferromagnetic in r²SCAN, unlike the real metal; the moments lower that metal by about 40 meV per Sc atom) and ω-Zr (lower in r²SCAN than its usual form).", "Our list of phases has no other structure of this formula, so none was compared."], "caution": "Some of these results are doubtful; see the notes after them.", "values": {"formation_energy_eV_per_atom": 0.058, "energy_above_hull_meV_per_atom": 67, "cohesive_energy_eV_per_atom": 4.71, "band_gap_eV": 0.0, "states_at_fermi_level_per_eV_per_atom": 1.18, "unenhanced_sommerfeld_coefficient_mJ_per_K2_per_mol_of_atoms": 2.77, "density_g_per_cm3": 4.54, "volume_Å3_per_atom": 23.97, "magnetic_order": "antiferromagnetic", "kind_of_order_is_decided_in_this_method": true, "net_moment_μB_per_formula_unit": 0.0, "dimensions_of_bonding": 3, "is_polar": false, "nearest_neighbours_Å": {"Sc–Sc": 3.18, "Sc–Zr": 3.2}, "neighbours": {"Sc1": "4 Sc at 3.18 Å and 8 Zr at 3.24 Å [cuboctahedron]", "Sc2": "6 Sc (1 at 3.18, 4 at 3.30 and 1 at 3.38 Å) and 6 Zr (4 at 3.20 and 2 at 3.24 Å) [cuboctahedron]", "Zr": "8 Sc (4 at 3.20 and 4 at 3.24 Å) and 4 Zr (2 at 3.21 and 2 at 3.27 Å) [cuboctahedron]"}, "lowest_mixture_of_other_formulas": [{"formula": "ScZr8", "space_group": "P6/mmm", "share_of_atoms": 0.5, "formation_energy_eV_per_atom": -0.02, "structure_is_by_analogy": true}, {"formula": "Sc", "share_of_atoms": 0.5}], "energy_above_that_mixture_meV_per_atom": 67}, "structure": {"cell": {"a": 9.75, "c": 4.538}, "sites": [["Sc", "2a", 0, 0, 0], ["Sc", "8i", 0.3266, 0, 0], ["Zr", "8h", 0.3324, 0.3324, 0]], "relaxed_in": "r²SCAN", "before_relaxation": {"source": "a calculated one from the Alexandria database", "space_group": "I4/mmm", "cell": {"a": 9.663, "c": 4.535}, "sites": [["Sc", "2a", 0, 0, 0], ["Sc", "8i", 0.327, 0, 0], ["Zr", "8h", 0.3328, 0.3328, 0]]}}, "notes_on_the_results": {"notes": ["The relaxed crystal is itself among the listed phases, one from Alexandria.", "Only some starts reach its moments, and DFT often gives such a metal moments that the real one lacks, so this one's may not be real."]}, "run_times": {"relaxation_and_ground_state": ["The learned potential PET-MAD, first guess at the structure, which DFT may not use (9 atoms): 15 s on 4 vCPUs (AMD EPYC).", "r²SCAN single point, 18 runs: from 10 s (9 atoms, 160 k-points, light settings) to 56 s (18 atoms, 80 k-points, spin-polarised, light settings) on 4 vCPUs (AMD EPYC), summing to 7.4 min.", "r²SCAN single point, 7 runs (spin-polarised): from 17 s (18 atoms, 96 k-points, light settings) to 47 s (18 atoms, 324 k-points) on 16 vCPUs (AMD EPYC), summing to 3.0 min.", "r²SCAN relaxation (9 atoms, 180 k-points, 4 steps): 16 s on 4 vCPUs (AMD EPYC).", "r²SCAN relaxation (18 atoms, 324 k-points, spin-polarised, 5 steps): 1.8 min on 16 vCPUs (AMD EPYC).", "r²SCAN single point with band energies (18 atoms, 324 k-points, bands at 84 k-points, spin-polarised): 68 s on 16 vCPUs (AMD EPYC).", "Together these used 2.1 vCPU-hours."]}}